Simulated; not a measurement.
{"formula": "C10H18Cu2N4O10", "space_group": "P-1", "property": "magnetic ground state among collinear orders", "method": {"name": "r²SCAN+rVV10", "program": "dft", "known_error": "On insulators without a U in our tests, it told rightly whether a magnet has a net moment or is an antiferromagnet in 124 of 135, missed measured ordered moments by 0.4 μB on average, and gave an order to 9 of 22 that really have none. Its competing phases and elements may have used one too. Put on one zero, their energies agreed within 0.13 meV per atom in nine of ten, but about one magnetic run in fifty ended in another state."}, "notes": ["The formula unit of a net moment is CuC₅O₅N₂H₉.", "The moments are spins alone, and a site's is that within a sphere whose radius is about 0.4 of its atom's shortest bond.", "A label such as N1 counts that element's sites, in the structure's order.", "r²SCAN binds monovalent Cu in oxides too weakly against divalent Cu and the metal, by about 0.1 eV for each Cu atom in our test against measurement. So it makes Cu₂O unstable against CuO and Cu, though the real one is stable.", "Without a U, the gap in r²SCAN+rVV10 of a compound with moments on an open d shell can be several times too narrow."], "caution": "Some of these results are doubtful; see the notes after them.", "values": {"magnetic_order": "ferromagnetic", "kind_of_order_is_decided_in_this_method": false, "net_moment_μB_per_formula_unit": 1.0, "magnetisation_T": 0.06, "site_moments_μB": {"N1": 0.04, "N2": 0.03, "Cu": 0.66, "O2": 0.05, "O4": 0.05}, "list_of_orders": [{"order": "spins opposed in none of the Cu–Cu pairs at 3.43 Å, all at 5.18 Å, half at 6.27 Å, all at 7.15 Å and none at 7.62 Å", "energy_meV_per_magnetic_atom": -0.4}, {"order": "spins opposed in none of the Cu–Cu pairs at 3.43 Å, all at 5.18 Å, half at 6.27 Å, none at 7.15 Å and all at 7.62 Å", "energy_meV_per_magnetic_atom": -0.4}, {"order": "spins opposed in none of the Cu–Cu pairs at 3.43 Å, none at 5.18 Å, none at 6.27 Å, none at 7.15 Å and all at 7.62 Å", "energy_meV_per_magnetic_atom": -0.3}, {"order": "spins opposed in none of the Cu–Cu pairs at 3.43 Å, none at 5.18 Å, all at 6.27 Å, all at 7.15 Å and none at 7.62 Å", "energy_meV_per_magnetic_atom": -0.3}, {"order": "parallel spins", "energy_meV_per_magnetic_atom": 0}, {"order": "spins opposed in all of the Cu–Cu pairs at 3.43 Å, all at 5.18 Å, none at 6.27 Å, all at 7.15 Å and all at 7.62 Å", "energy_meV_per_magnetic_atom": 0.2}]}, "structure": {"cell": {"a": 7.155, "b": 7.398, "c": 7.615, "alpha": 89.85, "beta": 77.56, "gamma": 81.79}, "sites": [["N", "2i", 0.0285, 0.2723, 0.1826], ["N", "2i", 0.382, 0.6568, 0.8007], ["H", "2i", -0.0376, 0.2915, 0.3154], ["H", "2i", 0.082, 0.3891, 0.1419], ["H", "2i", 0.1406, 0.1674, 0.1645], ["H", "2i", 0.1512, 0.6153, 0.3798], ["H", "2i", 0.1807, 0.0276, 0.4223], ["H", "2i", 0.1982, 0.4809, 0.5256], ["H", "2i", 0.3861, 0.6733, 0.6671], ["H", "2i", 0.385, 0.5199, 0.8235], ["H", "2i", 0.5043, 0.6901, 0.8322], ["Cu", "2i", 0.1545, 0.7974, 0.9605], ["C", "2i", 0.1571, 0.1885, 0.7374], ["C", "2i", 0.3214, 0.0183, 0.4559], ["C", "2i", 0.339, 0.0963, 0.6163], ["C", "2i", 0.4545, 0.8364, 0.1676], ["C", "2i", 0.4804, 0.9223, 0.3379], ["O", "2i", 0.0811, 0.3429, 0.7016], ["O", "2i", 0.0829, 0.0923, 0.8643], ["O", "2i", 0.241, 0.586, 0.4586], ["O", "2i", 0.2918, 0.8916, 0.1273], ["O", "2i", 0.4135, 0.278, 0.9185]], "relaxed_in": "r²SCAN+rVV10", "starting_structure": "a measured one from the Crystallography Open Database"}, "ground_state": {"method": "r²SCAN+rVV10", "program": "dft", "energy_above_hull_meV_per_atom": 117}, "notes_on_the_results": {"notes": ["By their coarse meshes of k-points, the list's energies can be several meV off.", "The lowest orders that were compared lie within 1 meV per magnetic atom of each other, so in this method the crystal would order only below about 10 K, if at all, unless other pairs of spins couple more strongly.", "The magnetic order is undecided, since the lowest states are too close to rank with confidence. One of them has opposed spins and no net moment, and the values are for another.", "No state is clearly lower than this one, of those found from 17 collinear starts. The list's distances and energies, per Cu, are from rougher runs with fewer k-points, on the structure relaxed from parallel spins. With the full k-points, and relaxed only where that promised a gain, the best other state lies 0.4 meV per Cu lower. That is so slight that parallel spins are shown by convention. The gap depends on the order: in r²SCAN+rVV10 and on the same k-points, another state, with opposed spins and no net moment, has a gap that is 0.09 eV wider. The list leaves out further states, from −0.2 up."]}}